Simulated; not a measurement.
{"formula": "CaCTeO5", "space_group": "Pbca", "property": "vacancy", "of": {"defect": "Te vacancy", "charge": 0}, "method": {"name": "r²SCAN supercell, relaxed in a fixed cell", "program": "dft", "known_error": "In 25 pure metals the vacancy's energy was 0.3 eV from the measured one on average and up to 1.1 eV off, and five vacancies other than O's in compounds with a gap were 0.2 to 1.1 eV too low; no alloy or metallic compound was checked, and of magnetic compounds only two oxides, whose O vacancies were 0.3 and 0.9 eV too high."}, "notes": ["It is in a supercell of 128 atoms that repeats every 12.7 Å.", "In the compound the chemical potential of Te is at most its element's, and wherever it is lower, the vacancy costs less by as much.", "Only the neutral defect was calculated, though in a crystal with a gap a charged one may cost less.", "The values leave out spin–orbit coupling.", "The remaining notes are on the crystal's structure and ground state.", "The gap in r²SCAN is typically 20 to 30% too narrow, by our tests."], "caution": "Some of these results are doubtful; see the notes after them.", "values": {"formation_energy_with_its_atom_put_in_its_element_eV": 5.3, "the_same_with_no_atom_moved_eV": 9.85, "element_as": "trigonal Te (space group P3_121)", "change_of_net_moment_muB": 2.0}, "structure": {"cell": {"a": 6.94, "b": 11.176, "c": 10.588}, "sites": [["Ca", "8c", 0.0189, 0.1721, 0.01], ["C", "8c", 0.2353, 0.2385, 0.2439], ["Te", "8c", 0.0922, 0.5154, 0.8665], ["O", "8c", 0.0213, 0.6086, 0.0263], ["O", "8c", 0.1426, 0.1391, 0.2252], ["O", "8c", 0.1572, 0.5031, 0.4194], ["O", "8c", 0.2199, 0.7301, 0.8574], ["O", "8c", 0.2272, 0.6961, 0.6492]], "relaxed_in": "r²SCAN", "starting_structure": "a measured one from the Crystallography Open Database"}, "ground_state": {"method": "r²SCAN", "program": "dft", "energy_above_hull_meV_per_atom": 0, "magnetic_order": "none"}, "notes_on_the_results": {"notes": ["Those differ slightly, which adds to the error of any difference between the runs, and can by itself fail a check.", "Relaxing moves the nearest atoms: 3 O by between 1.46 Å inwards and 0.31 Å outwards. That counts only the distance from the site, and the whole move is up to 2.00 Å. The distances that shorten by 0.4 Å or more, to under 3.6 Å, are 1 O–O from 2.85 to 1.21 Å, 1 Ca–O from 4.71 to 3.53 Å, 1 O–O from 4.32 to 2.82 Å, 1 O–O from 3.55 to 3.10 Å, 1 C–O from 5.19 to 3.45 Å, 1 O–O from 5.14 to 3.34 Å and 2 more, which may include new bonds.", "The crystal's gap in r²SCAN is 4.48 eV, and the vacancy leaves 1.0 electrons in it, about 0.3 eV above the valence band, and 2.0 empty states in it, about 2.1 eV above the valence band, and 2.0 empty states in it, about 4.0 eV above the valence band. Further filled levels lie up to about 0.3 eV above the valence band.", "Many real oxides, nitrides and halides trap a hole on one or two anions beside a cation's vacancy, and a functional without exact exchange tends to spread it. So such a vacancy's empty levels may lie much deeper in the gap, and nothing here shows that it is a shallow acceptor.", "A learned potential (PET-OMat) gave DFT its first guess. It also pushed the atoms around this vacancy to look for other minima, and the lowest that it reached in that way led DFT to the form that counts. Such a search can miss a still lower one. From the undistorted crystal, DFT reached the same energy. Ten further starting structures for DFT had a new bond or two between the vacancy's anions, or one anion moved into the empty site. Those gave no clearly lower form. Also relaxed: the same site from a starting structure with bonded anions, 0.78 eV higher (its largest move is O's 2.67 Å and its shortest new contact is O–O at 1.21 Å); the same site from a starting structure with an anion in the empty site, 1.08 eV higher (its largest move is O's 1.80 Å, its shortest new contact is O–O at 1.44 Å and its highest filled level lies about 0.8 eV above the valence band); the same site from a starting structure with an anion in the empty site, 1.64 eV higher (its largest move is O's 1.52 Å, its shortest new contact is O–O at 1.34 Å and its highest filled level lies about 0.9 eV above the valence band); the same site from a starting structure with bonded anions, 2.28 eV higher; the same site from a starting structure with an anion in the empty site, 2.43 eV higher."]}, "run_times": {"this_property": ["The learned potential PET-OMat, relaxations of a supercell with a vacancy (127 atoms, 1 defect position): 4.9 min on 16 vCPUs (AMD EPYC).", "r²SCAN relaxation in a fixed cell, 29 runs (4 k-points): from 48 s (127 atoms, spin-polarised, 2 steps) to 6.0 min (127 atoms, spin-polarised, 20 steps) on 16 vCPUs (AMD EPYC), summing to 55 min.", "r²SCAN single point, 21 runs: from 21 s (64 atoms, 32 k-points) to 3.3 min (127 atoms, 16 k-points, spin-polarised) on 16 vCPUs, summing to 23 min.", "r²SCAN single point (64 atoms, 8 k-points): 22 s on 4 vCPUs (AMD EPYC).", "r²SCAN single point, 8 runs (127 atoms, 4 k-points, spin-polarised): 2.9 to 4.4 min each on 16 vCPUs (AMD EPYC), summing to 29 min.", "Together these used 30 vCPU-hours.", "Its runs, timed or not, include those on the perfect crystal, but not any shared ones behind its element's energy."]}}